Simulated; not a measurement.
{"formula": "BiInAl2S6", "space_group": "C2/c", "property": "electronic permittivity and Born charges", "method": {"name": "HSE06 perturbation theory, with the ions held, on the structure from r²SCAN", "program": "dft", "known_error": "In our tests of HSE06 on 19 crystals without moments, the electronic permittivity was typically 2% from the measured one, and at worst 35% too low."}, "notes": ["The indices and the reflectance, at normal incidence, hold well below the gap and above the vibrations, and the polarisability is by Clausius and Mossotti's relation. A single permittivity is a mean over directions, and the single index and the reflectance follow from the mean electronic permittivity. The principal indices are listed lowest first, and the birefringence is their spread.", "Tensors have x along a and y in the plane of a and b, and a Born tensor is that of the atom at its site's listed position, with a row for each direction of the field. An element's sites are numbered in the structure's order.", "The structure's stability wasn't tested in HSE06.", "The values leave out spin–orbit coupling."], "caution": "The crystal's structure or ground state is in some doubt; see the notes after the results.", "values": {"electronic_permittivity": 6.53, "refractive_index": 2.56, "principal_refractive_indices": [2.479, 2.59, 2.595], "birefringence": 0.117, "reflectance_below_the_gap": 0.191, "electronic_polarisability_Å3_per_formula_unit": 35.7, "electronic_permittivity_tensor": [[6.15, 0, 0.04], [0, 6.74, 0], [0.04, 0, 6.71]], "born_charges_e": [{"site": "Bi", "mean": 4.69, "tensor": [[3.33, 0, 0], [0, 5.5, 0], [-0.35, 0, 5.23]]}, {"site": "In", "mean": 3.73, "tensor": [[3.17, 0, -0.58], [0, 4.06, 0], [-0.13, 0, 3.96]]}, {"site": "Al", "mean": 2.97, "tensor": [[3.42, 0.25, 0.44], [0.21, 2.83, 0.24], [0.46, 0.19, 2.64]]}, {"site": "S1", "mean": -2.74, "tensor": [[-3.13, -0.18, -0.56], [-0.35, -2.34, 0.17], [-0.55, 0.24, -2.75]]}, {"site": "S2", "mean": -2.25, "tensor": [[-1.64, -1.32, -0.3], [-1.18, -2.94, -0.06], [-0.05, 0.07, -2.17]]}, {"site": "S3", "mean": -2.18, "tensor": [[-1.9, -0.57, 0.71], [-0.73, -2.33, -0.26], [0.37, -0.51, -2.32]]}]}, "structure": {"cell": {"a": 12.234, "b": 11.726, "c": 6.556, "beta": 101.14}, "sites": [["Bi", "4e", 0, 0.1017, 0.25], ["In", "4e", 0, 0.7136, 0.25], ["Al", "8f", 0.1892, 0.4137, 0.2978], ["S", "8f", 0.1226, 0.1018, 0.6537], ["S", "8f", 0.1267, 0.2598, 0.1056], ["S", "8f", 0.1386, 0.4256, 0.6134]], "relaxed_in": "r²SCAN", "starting_structure": "a calculated one from the Alexandria database"}, "ground_state": {"method": "r²SCAN", "program": "dft", "energy_above_hull_meV_per_atom": 35, "magnetic_order": "none"}, "notes_on_the_results": {"notes": ["The remaining notes are on the crystal's structure and ground state.", "Spin–orbit coupling narrows the gap in r²SCAN little, if at all. In our tests on such compounds of Pb, Bi or Po, that gap was typically 20 to 30% narrower than HSE06's, which may itself be too wide."]}, "run_times": {"this_property": ["HSE06 single point (20 atoms, 12 k-points): 9 s on 16 vCPUs (AMD EPYC).", "HSE06 DFPT permittivity and Born charges with their ground state (20 atoms, 12 k-points, further k-points of its own for the field's response): 2.5 min on 32 vCPUs (AMD EPYC).", "Together these used 83 vCPU-minutes."]}}